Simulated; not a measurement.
{"formula": "KVF3", "space_group": "Pm-3m", "property": "orbital make-up of the electronic states", "method": {"name": "r²SCAN+U (U = 1 eV on V), with Löwdin's projections of the states", "program": "our DFT code", "known_error": "In our tests on eleven compounds of Cr to Ni, VASP's U, which acts on other orbitals than our DFT code's, gave the d states 1 to 9 points more of the valence edge, in one made the lowest empty state another band's, and moved the d states' centre up by up to 0.4 eV and the anion's p down by up to 0.6 in the five where those were compared, while another choice of orbitals often changes a share by 10 to 60% of itself."}, "notes": ["Our DFT code projects the states on free atoms' orbitals, made orthogonal by Löwdin's method, and our own script averages over energy, so counts and shares are approximate.", "A shell's centre is the mean energy of the middle 80% of its filled states, over all its element's atoms, and its marks are the means around their 10% and 90% points. Its count includes its share of the bonds, so a formally empty shell has one too.", "What a shell has below the lowest energy that is counted, as in the 2s bands of N, O and F, is left out, so its count can be short.", "Energies are from the valence-band top, and states are counted down to −12 eV, or −17 for K 3p. A shell may have gaps between its marks, so its centre is a mean and needn't be a level. Weight in a distant band can pull a mark far out, and the centre too.", "The U lowers the filled states of the shell that it acts on and raises the empty ones, so these figures depend on its size.", "The shares of the highest filled and the lowest empty state are means over any states that are degenerate with them. Those within 0.3 eV can differ, since a flatter band nearby can outweigh that state.", "The remaining notes are on the crystal's structure and ground state.", "In our tests on five chlorides and bromides, the gap in r²SCAN with a U was up to 1.5 eV too narrow. We have tested no fluoride, whose gap may be several eV too narrow.", "r²SCAN+U can choose the wrong magnetic order, or give one to a crystal that really has none."], "caution": "Some of these results are doubtful; see the notes after them.", "values": {"filled_shells": {"K 3p": {"electrons_per_atom": 6.0, "centre_eV": -14.51, "lower_mark_eV": -14.6, "upper_mark_eV": -14.4}, "V 3d": {"electrons_per_atom": 3.4, "centre_eV": -0.84, "lower_mark_eV": -6.7, "upper_mark_eV": 0.0}, "F 2p": {"electrons_per_atom": 5.7, "centre_eV": -6.25, "lower_mark_eV": -7.2, "upper_mark_eV": -5.4}}, "shares_within_0.3_eV_of_the_valence_band_top_percent": {"V 3d": 91, "F 2p": 8, "the rest": 1}, "shares_within_0.3_eV_of_the_conduction_band_bottom_percent": {"F 2p": 1, "the rest": 99}, "shares_of_the_highest_filled_state_percent": {"V 3d": 90, "F 2p": 9}, "shares_of_the_lowest_empty_state_percent": {"the rest": 100}}, "structure": {"cell": {"a": 4.138}, "sites": [["K", "1a", 0, 0, 0], ["V", "1b", 0.5, 0.5, 0.5], ["F", "3c", 0, 0.5, 0.5]], "relaxed_in": "r²SCAN+U (U = 1 eV on V)", "starting_structure": "a measured one from the Crystallography Open Database"}, "ground_state": {"method": "r²SCAN+U", "program": "our DFT code", "energy_above_hull_meV_per_atom": 0, "magnetic_order": "antiferromagnetic"}, "notes_on_the_results": {"notes": ["The highest energy at which K 3p holds most of the states is −14.43 eV, and the next band begins 6.30 eV above that.", "The rest of the states lies in shells that aren't named, such as most elements' outer s, or in no orbital, as between the atoms. At the conduction-band bottom it is so large that the named shells are a poor description. Most metals' empty p shells aren't projected on, so their neighbours' counts and shares take in part of that weight."]}, "run_times": {"this_property": ["Our DFT code, r²SCAN+U single point with density of states (10 atoms, 6×6×6 k-mesh, 12×12×12 k-mesh for the density of states, spin-polarised): 12 s on 16 vCPUs (AMD EPYC)."]}}